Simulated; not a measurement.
{"formula": "CaPdGe", "space_group": "P-62m", "property": "orbital make-up of the electronic states", "method": {"name": "r²SCAN, with Löwdin's projections of the states", "program": "our DFT code", "known_error": "In our tests on 61 crystals, our DFT code and VASP agreed within 0.05 eV on a centre and 1 point on a share nine times in ten, but another choice of orbitals often changes a share by 10 to 60% of itself, and typically moves a centre by 0.1 eV, or by 0.3 for an early metal's d and 0.7 for a metal's p."}, "notes": ["Our DFT code projects the states on free atoms' orbitals, made orthogonal by Löwdin's method, and our own script averages over energy, so counts and shares are approximate.", "A shell's centre is the mean energy of the middle 80% of its filled states, over all its element's atoms, and its marks are the means around their 10% and 90% points. Its count includes its share of the bonds, so a formally empty shell has one too.", "Energies are from the Fermi level, and states are counted down to −12 eV, or −17 for Ge 4s and Ge 4p. A shell may have gaps between its marks, so its centre is a mean and needn't be a level. Weight in a distant band can pull a mark far out, and the centre too.", "Densities of states are of both spins, and are converged to about 5%, except beside narrow peaks and in dips. Those at the Fermi level are averaged over about 0.1 eV, so beside a steep edge they take in its tail.", "The rest of the states lies in shells that aren't named, such as most elements' outer s, or in no orbital, as between the atoms. Most metals' empty p shells aren't projected on, so their neighbours' counts and shares take in part of that weight.", "The empty d shell of Ca is projected on for the shares, and not for the counts.", "The d shell of Ca is wide enough to take in part of the neighbours' states, so its weight at the Fermi level can be too high."], "structure": {"cell": {"a": 7.081, "c": 4.06}, "sites": [["Ca", "3f", 0.4112, 0, 0], ["Pd", "1a", 0, 0, 0], ["Pd", "2d", "1/3", "2/3", 0.5], ["Ge", "3g", 0.7536, 0, 0.5]], "relaxed_in": "r²SCAN", "starting_structure": "a guess, made by putting other elements into a known structure and scaling its cell"}, "values": {"filled_shells": {"Pd 4d": {"electrons_per_atom": 9.5, "centre_eV": -3.46, "lower_mark_eV": -4.5, "upper_mark_eV": -2.3}, "Ge 4s": {"electrons_per_atom": 1.6, "centre_eV": -8.43, "lower_mark_eV": -10.4, "upper_mark_eV": -2.8}, "Ge 4p": {"electrons_per_atom": 3.2, "centre_eV": -2.78, "lower_mark_eV": -5.3, "upper_mark_eV": -0.6}}, "states_at_the_fermi_level_per_eV_per_atom": 0.39, "mean_states_per_eV_per_atom_in_ranges_from_the_fermi_level": {"−1.5 to 0 eV": 0.41, "−0.3 to 0 eV": 0.32, "0 to 0.3 eV": 0.55, "0 to 1.5 eV": 0.43}, "shares_at_the_fermi_level_percent": {"Ge 4p": 44, "Ca 3d": 26, "Pd 4d": 15, "Ge 4s": 2, "the rest": 12}, "states_at_the_fermi_level_per_eV_per_atom_of_its_element": {"Ca 3d": 0.31, "Pd 4d": 0.18, "Ge 4s": 0.029, "Ge 4p": 0.51}}, "ground_state": {"method": "r²SCAN", "program": "our DFT code", "energy_above_hull_meV_per_atom": 121, "magnetic_order": "none"}, "notes_on_the_results": {"notes": ["Within 1.5 eV of the Fermi level the density of states, per eV and atom and averaged over about 0.1 eV, is highest (0.63) at +0.25 eV. It stays above half of that from −0.18 to +0.78 eV. Within 1.5 eV of the Fermi level it is lowest (0.20) at −0.35 eV.", "The remaining notes are on the crystal's structure and ground state.", "The crystal lies 121 meV per atom above another structure of this formula, one from OQMD in space group Imm2."]}, "run_times": {"this_property": ["Our DFT code, r²SCAN single point with density of states, 2 runs (9 atoms, 324 k-points, 1,936-point k-mesh for the density of states): 35 to 37 s each on 16 vCPUs (Intel Xeon).", "Of these, the runs added for the analysis of the shells (methods run: r²SCAN) used 9.3 vCPU-minutes.", "Of these, the runs added for the analysis of the Fermi level (methods run: r²SCAN) used 9.9 vCPU-minutes.", "A calculation may also rest on runs that weren't added for it."]}}